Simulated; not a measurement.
{"formula": "MgTiN2", "space_group": "I4_1/amd", "property": "phonon spectrum", "method": {"name": "harmonic phonons by finite displacements in r²SCAN", "program": "Our DFT code for the forces and phonopy 4.13 for the dynamical matrices, with our own scripts for the force constants, their interpolation and the sums", "known_error": "In our tests of r²SCAN, 11 of 136 crystals with a measured structure had an imaginary mode, and in 7 crystals whose lowest mode was at 20i to 73i cm⁻¹, VASP's lay within 9 cm⁻¹ of it. Those tests had phonopy's usual interpolation, and not this one, which hasn't been tested against measurement. It's least sure for the softest sound waves, which it can make too stiff or too soft, above all in layers, chains or molecules."}, "notes": ["The force constants are from frozen waves at 4 distinct wavevectors, on a superlattice that is at least 8 Å across.", "The zone's boundary is listed only where a wave doubles the cell.", "A negative frequency is an imaginary one.", "Wavevectors q are in the reciprocal axes of the conventional cell."], "caution": "Some of these results are doubtful; see the notes after them.", "structure": {"origin_choice": 2, "cell": {"a": 4.238, "c": 8.628}, "sites": [["Mg", "4a", 0, 0.75, 0.125], ["Ti", "4b", 0, 0.25, 0.375], ["N", "8e", 0, 0.25, 0.1373]], "relaxed_in": "r²SCAN", "starting_structure": "a calculated one from the Alexandria database"}, "values": {"has_imaginary_modes": true, "most_imaginary_frequency_cm-1": -163, "most_imaginary_at": "q = (0, 0, 1)", "highest_frequency_cm-1": 712, "optical_frequencies_at_gamma_cm-1": [-160, -160, -93, -93, 275, 316, 332, 332, 353, 356, 413, 413, 485, 485, 571, 571, 580, 581, 596, 596, 605], "frequencies_at_zone_boundary_cm-1": {"q = (0, 0, 1)": [-163, -163, -46, -46, 253, 253, 258, 258, 278, 278, 299, 299, 349, 349, 485, 485, 487, 487, 539, 539, 627, 627, 682, 682], "q = (1/2, 0, 1/2)": [-145, 37, 129, 178, 247, 294, 295, 302, 328, 366, 391, 393, 416, 423, 476, 479, 491, 510, 579, 580, 590, 650, 677, 699], "q = (1/2, 1/2, 0)": [69, 69, 247, 247, 273, 273, 295, 295, 413, 413, 416, 416, 459, 459, 482, 482, 489, 489, 551, 551, 647, 647, 709, 709]}, "dispersion_cm-1": {"(ζ, 0, 0)": {"ζ = 0": [-160, -160, -93, -93, 0, 0, 0, 275, 316, 332, 332, 353, 356, 413, 413, 485, 485, 571, 571, 580, 581, 596, 596, 605], "ζ = 1/4*": [-138, -60, 110, 147, 150, 150, 259, 299, 327, 355, 363, 372, 399, 402, 479, 492, 496, 531, 531, 569, 585, 592, 650, 652], "ζ = 1/2*": [-143, 24, 159, 176, 221, 264, 303, 337, 353, 360, 360, 396, 428, 445, 462, 482, 490, 528, 545, 577, 592, 645, 688, 693], "ζ = 3/4*": [-154, 25, 124, 143, 254, 275, 288, 304, 311, 313, 334, 345, 370, 408, 482, 488, 489, 513, 535, 553, 620, 649, 671, 671], "ζ = 1": [-163, -163, -46, -46, 253, 253, 258, 258, 278, 278, 299, 299, 349, 349, 485, 485, 487, 487, 539, 539, 627, 627, 682, 682]}, "(ζ, ζ, 0)": {"ζ = 0": [-160, -160, -93, -93, 0, 0, 0, 275, 316, 332, 332, 353, 356, 413, 413, 485, 485, 571, 571, 580, 581, 596, 596, 605], "ζ = 1/8*": [-65, -61, 85, 96, 107, 114, 181, 282, 308, 338, 341, 357, 373, 426, 445, 489, 499, 548, 550, 561, 576, 605, 625, 632], "ζ = 1/4*": [39, 57, 179, 194, 223, 236, 288, 317, 317, 344, 373, 387, 412, 473, 480, 497, 522, 530, 536, 554, 573, 589, 667, 674], "ζ = 3/8*": [58, 72, 235, 239, 251, 271, 294, 296, 383, 406, 406, 408, 444, 472, 478, 488, 499, 503, 540, 565, 619, 632, 686, 707], "ζ = 1/2": [69, 69, 247, 247, 273, 273, 295, 295, 413, 413, 416, 416, 459, 459, 482, 482, 489, 489, 551, 551, 647, 647, 709, 709]}, "(0, 0, ζ)": {"ζ = 0": [-160, -160, -93, -93, 0, 0, 0, 275, 316, 332, 332, 353, 356, 413, 413, 485, 485, 571, 571, 580, 581, 596, 596, 605], "ζ = 1/4*": [-151, -151, -91, -91, 70, 70, 92, 278, 310, 327, 327, 354, 403, 406, 406, 485, 485, 548, 561, 561, 569, 606, 606, 639], "ζ = 1/2*": [-149, -149, -74, -74, 147, 147, 175, 270, 293, 313, 313, 350, 388, 388, 486, 486, 511, 512, 542, 549, 549, 618, 618, 679], "ζ = 3/4*": [-158, -158, -54, -54, 215, 215, 242, 262, 272, 295, 295, 333, 363, 363, 487, 487, 487, 507, 542, 542, 618, 625, 625, 700], "ζ = 1": [-163, -163, -46, -46, 253, 253, 258, 258, 278, 278, 299, 299, 349, 349, 485, 485, 487, 487, 539, 539, 627, 627, 682, 682]}}, "density_of_states": {"bin_width_cm-1": 40, "percent_of_modes": [1, 3, 3, 2, 4, 3, 6, 9, 6, 8, 6, 6, 12, 7, 4, 5, 6, 4], "percent_imaginary": 3.6}, "mean_frequency_cm-1": null, "zero_point_energy_meV_per_atom": null, "vibrational_entropy_J_per_K_mol_atoms": null, "isochoric_heat_capacity_J_per_K_mol_atoms": null}, "ground_state": {"method": "r²SCAN", "program": "our DFT code", "energy_above_hull_meV_per_atom": 38, "magnetic_order": "none"}, "notes_on_the_results": {"notes": ["For the interpolation, each force constant is shared among its pair's periodic images, with weights that fall as the seventh power of their distance, and the shares are then adjusted to meet Born and Huang's conditions of rotational invariance and zero stress. That leaves the modes at the superlattice's own wavevectors as they were calculated.", "With so small a gap the electrons are smeared by 0.15 eV, as a metal's are, which can put some of them across it.", "The band gap in r²SCAN is too small for Born charges, so the LO–TO splitting is left out near Γ, and the top of each band of modes may be too low. So may the highest frequency, and any gap between the bands may be too wide or not be real.", "There are imaginary modes at 3 of the 4 wavevectors that were calculated. The lowest calculated mode is 163i cm⁻¹ at the zone-boundary point q = (0, 0, 1). It has 82% of its kinetic energy on Ti and 18% on N, and moves the atoms mostly perpendicular to c. Ti moves furthest. So the crystal would distort at 0 K, unless zero-point motion prevents it. Heat can make such a structure stable, which harmonic phonons can't show.", "The sums over the modes don't count as values, since they need every mode to be real. With every imaginary mode, which is 3.6% of all, taken as a real one of the same size, the sums over the zone give a mean frequency of 397 cm⁻¹, a zero-point energy of 73.8 meV per atom, and at 298 K an entropy of 16.7 and a heat capacity of 18.1 J/(K·mol of atoms).", "The dispersion's lines are in the reciprocal axes of the conventional cell, and run from Γ up to the wave that doubles the primitive cell. A point with * is interpolated, which is least sure for the lowest branches, and can make a real mode imaginary, or an imaginary one real. On a superlattice under 10 Å across, a low mode with * can be off by half or more, as one was in our test of HfVGe. Without the LO–TO splitting, its longitudinal modes may be too low at ζ = 0, and any interpolated point is less sure.", "The remaining notes are on the crystal's structure and ground state.", "The crystal lies 38 meV per atom above another structure of this formula, one from the Materials Project in space group R-3m.", "In r²SCAN, a gap as narrow as this crystal's is often half the real one, or less."]}, "run_times": {"this_property": ["Our DFT code, r²SCAN single point (8 atoms, 1,152 k-points): 12 s on 4 vCPUs (AMD EPYC).", "Our DFT code, r²SCAN single point, 20 runs: from 16 s (8 atoms, 1,152 k-points) to 36 s (16 atoms, 576 k-points) on 16 vCPUs (AMD EPYC), summing to 9.4 min.", "phonopy, phonon spectrum and thermal properties from given force constants (8 atoms): 1 s on 4 vCPUs (AMD EPYC).", "phonopy, phonon spectrum and thermal properties from given force constants (8 atoms): 3 s on 1 vCPU (Intel Xeon).", "phonopy, phonon density of states from given force constants (8 atoms): 1 s on 1 vCPU (Intel Xeon).", "phonopy, phonon dispersion from given force constants (8 atoms): 1 s on 1 vCPU (Intel Xeon).", "Together these used 2.5 vCPU-hours."]}}